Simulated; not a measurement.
{"property": "core-level binding energies and their shifts (XPS)", "surface": "Si(100)-(2×1), with one Cl on each dimer atom", "species": "HCHO (formaldehyde), after a reaction on the surface. Its O is bonded to 1 Si of the surface; its C is bonded to 1 Si of the surface. It has gone into one of the slab's bonds. Within the slab 1 Si–Si bond opened.", "structure_from": "r²SCAN+rVV10 in our DFT code relaxed it, after a search with a learned potential. That search was for the whole adsorbate and met this product on the way, so other products may lie lower, and the barrier to it wasn't calculated. In that functional it lies at -1.34 eV from the clean slab and the free adsorbate.", "series": ["Core levels of the products of the adsorption of aldehydes and ketones on Si(100)-(2×1), with one Cl on each dimer atom, changing the groups on the carbonyl", "Core levels of the products of the adsorption of HCHO on Si(100), changing how the surface is ended"], "slab": "The slab was cut from the bulk crystal, with 7 atomic layers and an H-capped back. The lowest 2 layers and their H are held. Here its cell has 56 Si, 18 H, 8 Cl, C and O in all, on 1.18 nm², which makes 0.85 of the added species per nm².", "definition": "A binding energy is the energy that takes one electron out of that atom's core shell, with the other electrons relaxed and the nuclei held, as in the main line of an X-ray photoelectron spectrum (XPS). It counts from the clean face's vacuum level, with the substrate's own lines held where they are on the clean face, as spectra are aligned in practice. A measured spectrum counts from the sample's Fermi level, and so lies several eV lower, so it's the distances between the lines here, the substrate's included, that compare with one. A shift is this line less the other, so that a positive one is a higher binding energy. Its initial-state part is the change in the depth of the shell's Kohn–Sham level without a hole, and its final-state part is the rest, which is negative where the hole is better screened. Satellites, multiplets and vibrations are left out.", "method": "Plane-wave PAW DFT in VASP 6.6.1, in r²SCAN, HSE06 and PBEsol, all on that one structure, with a cutoff of 450 eV, real-space projectors, Gaussian smearing of 0.05 eV, a shifted 2×2 mesh, and the Coulomb kernel cut off across the vacuum. The PAW files are Si_GW, H, Cl_GW, C and O. Each energy is the difference of two self-consistent total energies, with and without the hole (ΔSCF). The hole is spherical and has no spin, and the rest of the core is frozen. The runs have no spin. The electron leaves the slab. Our own classical correction turns the thin slab, with a hole in every cell, into a thick solid with one hole. It treats the hole as a charge in a layered dielectric (after Komsa and Pasquarello, Phys. Rev. Lett. 110, 095505, 2013), whose permittivity is the slab's own answer to a field in r²SCAN. With a hole the bands' fillings are held, with few or no empty bands, so VASP's warnings of too few bands and of their order are expected. The energy is minimised until a step gains under 3 meV, or for at most 16 steps (twice, if those still gain over 30), in PBEsol from the ground state's orbitals, and then in each other functional from the last one's. That aims at the state which grows out of the ground state, though where the hole pulls an empty level down, electrons can drift into it. HSE06 took one point of that mesh, plus r²SCAN's change from there to the whole mesh. Charges are Bader's, from critic2, and count the hole's own. They're only a rough guide to a shift, since a hole makes its atom's basin swell, and the border between two atoms of one element moves easily. So a species' gain of Bader electrons overstates what the hole draws from the slab, most of all where its atom is bonded to the surface. A bond here is a distance within about 0.4 Å of the sum of two covalent radii.", "scale": "The calculation gives only differences, so each functional is made to match one measured line of each element, which no shift depends on: O 1s at 539.9 eV in H2O gas (as given by Ozaki et al., 2016); C 1s at 290.84 eV in CH4 gas (as given by Wang and Chong, 2025); Si 2p3/2 at 107.1 eV in SiH4 gas (our estimate from the 107.3 eV that Ozaki et al., 2016 give for Si 2p, which we take for the doublet's centre).", "known_errors": "Our lab check was on bare and ended faces of Si, Ge, diamond and SiC, small organic molecules on Si and Ge, and bare III–V faces. r²SCAN missed 31 measured shifts between two lines of one element in one sample by 0.12 eV on average, or 25% of their mean size (HSE06 by 0.12 eV and PBEsol by 0.14 eV), and by 0.6 at most, and had the right sign in 24 of the 25 of 0.2 eV or more. It missed 6 distances between lines of unlike elements by 0.17 eV on average, or 0.06% (HSE06 by 0.16 eV and PBEsol by 0.24 eV), and by 0.3 at most. In a change of those from one species or surface to another it missed by 0.23 eV, or 25% of the changes' mean size. That met our own marks. On the molecules by which we chose the PAW files, r²SCAN's shifts differed on average from those of all-electron PySCF, whose whole core relaxes, by 0.03 eV for O (2%; 8 molecules; 0.05 eV in the final-state part alone), 0.05 eV for C (1%; 10 molecules; 0.03 eV in the final-state part alone) and 0.18 eV for Si (7%; 6 molecules; 0.11 eV in the final-state part alone). In tests on a few insulators and semiconductors, a line moved by 0.03 eV on average and 0.16 at most with the holes twice as far apart, at the same coverage (21 holes, in PBEsol); by 0.03 eV on average and 0.10 at most with a thicker slab (9 holes, in PBEsol); by 0.01 eV on average and 0.08 at most with a finer k-mesh (15 holes, in PBEsol); by 0.03 eV on average and 0.13 at most with a cutoff of 600 eV and exact projectors (9 holes, in r²SCAN). No shift of a surface species from a free molecule was checked against measurements, and such a one also has the error of the face's vacuum level. The lines are for this coverage, and include the field of the species in the other cells. In three PBEsol tests outside metals, a quarter of the coverage moved a line by 0.14 to 0.37 eV, or 14 to 27% of the species' change to the vacuum level. A line also depends on its structure: bonds 0.02 Å shorter moved one molecule's Hf 4f by 0.22 eV.", "substrate": {"about": "Its own lines are of a hole on one atom near the clean slab's middle, which is only 6 Å under its outermost atoms, moved by their initial-state shifts to the mean of that element's atoms there.", "binding_energy_eV": {"Si 2p3/2": {"r²SCAN": 104.93, "HSE06": 105.07, "PBEsol": 105.01}}, "standard_deviation_of_those_atoms'_levels_in_r²SCAN_eV": {"Si": 0.14}, "electronic_permittivity_in_the_slab's_middle_in_r²SCAN": 11.2, "change_of_the_vacuum_level_from_the_clean_face's_in_r²SCAN_eV": -0.22}, "lines": [{"line": "O 1s", "atom": "O1", "which_is": "O in CH2O, bonded to C, and to Si of the surface", "atoms_like_it_with_itself": 1, "bond_lengths_ang": {"C": [1.43], "surface Si": [1.64]}, "height_over_the_clean_face's_outermost_heavy_atom_ang": -1.1, "binding_energy_eV": {"r²SCAN": 537.36, "HSE06": 537.35, "PBEsol": 537.39}, "shifts": [{"from": "free HCHO's O bonded to C", "eV": {"r²SCAN": -2.09, "HSE06": -2.08, "PBEsol": -2.22}, "initial-state_part_in_r²SCAN_eV": 1.06, "final-state_part_in_r²SCAN_eV": -3.15}], "in_r²SCAN": {"bader_charge_without_and_with_the_hole_e": [-1.38, -0.82], "species'_gain_of_bader_electrons_with_the_hole": 0.35, "correction_for_the_hole's_images_already_included_eV": 2.53}}, {"line": "C 1s", "atom": "C2", "which_is": "C in CH2O, bonded to 2 H and O, and to Si of the surface", "atoms_like_it_with_itself": 1, "bond_lengths_ang": {"H": [1.09, 1.1], "O": [1.43], "surface Si": [1.88]}, "height_over_the_clean_face's_outermost_heavy_atom_ang": -0.5, "binding_energy_eV": {"r²SCAN": 290.92, "HSE06": 291.0, "PBEsol": 290.87}, "shifts": [{"from": "free HCHO's C bonded to 2 H and O", "eV": {"r²SCAN": -3.71, "HSE06": -3.67, "PBEsol": -3.72}, "initial-state_part_in_r²SCAN_eV": -0.36, "final-state_part_in_r²SCAN_eV": -3.35}], "in_r²SCAN": {"bader_charge_without_and_with_the_hole_e": [-0.21, -0.84], "species'_gain_of_bader_electrons_with_the_hole": 0.39, "correction_for_the_hole's_images_already_included_eV": 2.59}}, {"line": "Si 2p3/2", "atom": "Si3", "which_is": "surface Si bonded to Cl and 2 Si, and to O of the species", "atoms_like_it_with_itself": 1, "bond_lengths_ang": {"Cl": [2.05], "Si": [2.33, 2.36], "species O": [1.64]}, "height_over_the_clean_face's_outermost_heavy_atom_ang": -1.9, "binding_energy_eV": {"r²SCAN": 106.44, "HSE06": 106.58, "PBEsol": 106.35}, "shifts": [{"from": "the substrate's own line", "eV": {"r²SCAN": 1.52, "HSE06": 1.51, "PBEsol": 1.35}, "initial-state_part_in_r²SCAN_eV": 0.94, "final-state_part_in_r²SCAN_eV": 0.58}], "in_r²SCAN": {"bader_charge_without_and_with_the_hole_e": [1.44, 0.64], "correction_for_the_hole's_images_already_included_eV": 2.44}}, {"line": "Si 2p3/2", "atom": "Si4", "which_is": "surface Si bonded to Cl and 2 Si, and to C of the species", "atoms_like_it_with_itself": 1, "bond_lengths_ang": {"Cl": [2.05], "Si": [2.33, 2.37], "species C": [1.88]}, "height_over_the_clean_face's_outermost_heavy_atom_ang": -1.8, "binding_energy_eV": {"r²SCAN": 105.82, "HSE06": 105.95, "PBEsol": 105.79}, "shifts": [{"from": "the substrate's own line", "eV": {"r²SCAN": 0.9, "HSE06": 0.88, "PBEsol": 0.78}, "initial-state_part_in_r²SCAN_eV": 0.43, "final-state_part_in_r²SCAN_eV": 0.47}], "in_r²SCAN": {"bader_charge_without_and_with_the_hole_e": [1.35, 0.22], "correction_for_the_hole's_images_already_included_eV": 2.45}}], "agreement_of_the_functionals": {"shifts_whose_sign_they_agree_on": 4, "shifts_whose_sign_they_disagree_on": 0, "their_mean_span": "0.12 eV, or 6% of the shifts' mean size"}, "clean_face's_top_atoms'_binding_energies_in_r²SCAN_eV": ["Si bonded to Cl and 3 Si, 1.9 Å deep: 105.80", "Si bonded to 4 Si, 3.2 Å deep: 104.85"], "structure": {"about": "In Å, with z along the outward normal. The atoms with lines are numbered, and the rest of the species and the slab's nearest atoms follow.", "cell_ang": [[10.872, 0.0, 0.0], [0.0, 10.872, 0.0], [0.0, 0.0, 22.0]], "atoms": ["O1 0.00 0.00 0.00", "C2 -1.27 0.22 0.60", "Si3 0.50 -1.35 -0.77", "Si4 -2.24 1.11 -0.74", "H -1.14 0.88 1.47", "H -1.73 -0.71 0.96", "Cl 0.95 -2.66 0.73", "Cl -3.62 2.17 0.34", "Si 1.98 -0.13 -2.10", "Si -3.53 -0.22 -2.15", "Si -0.91 -2.75 -2.06", "Si -0.80 2.49 -2.01", "Cl -4.84 -1.38 1.05", "Si 2.77 1.70 -0.83", "Cl 0.53 3.84 1.14", "Cl -2.27 -4.15 1.12", "Si -4.42 -1.99 -0.88"]}, "run_times": ["the ground state of a slab in VASP, in PBEsol and then r²SCAN, with its answer to a field (84 atoms): 419 s on 16 vCPUs (AMD EPYC).", "the ground state of a slab in VASP, in PBEsol and then r²SCAN and then HSE06 (84 atoms): 784 s on 16 vCPUs (Intel Xeon).", "a core hole of a slab in VASP, in PBEsol and then r²SCAN, 4 runs (84 atoms): 183 to 368 s each on 16 vCPUs (AMD EPYC).", "a core hole of a slab in VASP, in PBEsol and then r²SCAN and then HSE06, 4 runs (84 atoms): 328 to 507 s each on 16 vCPUs (AMD EPYC)."]}